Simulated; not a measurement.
{"formula": "Bi11Co2O20", "space_group": "P1", "property": "effective masses", "method": {"name": "r²SCAN+U without spin–orbit coupling or phonons, as the bare bands' conductivity masses, averaged over each edge's carriers at 300 K", "program": "The DFT code and BoltzTraP2 26.3.1"}, "notes": ["A carrier's mass is the harmonic mean over directions.", "The distance to the next band is the least at one k-point, among the states within 0.1 eV of the edge.", "A density-of-states mass is that of one band with both spins which would hold as many carriers.", "The moments are held in their order, which a real crystal may have lost at 300 K. Another order, even of nearly the same energy, can halve or double a heavy mass.", "These masses can depend strongly on the U, and with the same U two codes differed by a quarter in one of our tests. Real carriers in such a crystal may hop as small polarons, which are left out.", "The remaining notes are on the crystal's structure and ground state.", "In our tests on oxides, the gap in r²SCAN with a U missed measured ones by 0.5 eV on average, and was about as often too wide as too narrow.", "r²SCAN+U can choose the wrong magnetic order, or give one to a crystal that really has none."], "caution": "Some of these results are doubtful; see the notes after them.", "values": {"electron_mass_mₑ": 7.5, "electron_masses_by_direction_mₑ": {"at 16° from b": 5.3, "at 18° from the normal to the bc plane": 8.0, "at 18° from [10−1]": 12}, "electron_density_of_states_mass_mₑ": 3.0, "effective_density_of_conduction_states_at_300_K_per_cm3": 1.3e+20, "conduction_bottom_at": "Γ", "distance_to_the_next_conduction_band_of_its_spin_eV": 0.07, "distance_to_the_conduction_bottom_of_the_other_spin_eV": 0.17, "hole_mass_mₑ": 1.7, "hole_masses_by_direction_mₑ": {"at 6° from the normal to the ab plane": 1.1, "at 22° from [110]": 1.8, "at 15° from a": 3.0}, "hole_density_of_states_mass_mₑ": 1.0, "effective_density_of_valence_states_at_300_K_per_cm3": 2.7e+19, "valence_top_at": "Γ", "distance_to_the_next_valence_band_of_its_spin_eV": 0.07, "distance_to_the_valence_top_of_the_other_spin_eV": 0.07}, "structure": {"cell": {"a": 9.008, "b": 8.832, "c": 8.599, "alpha": 108.86, "beta": 108.87, "gamma": 110.3}, "sites": [["Bi", "1a", 0, 0, 0], ["Bi", "1a", -0.0145, 0.6416, 0.3332], ["Bi", "1a", 0.1562, 0.1452, 0.6903], ["Bi", "1a", 0.1989, 0.5405, 0.0539], ["Bi", "1a", 0.2898, 0.8361, 0.8247], ["Bi", "1a", 0.3659, 0.0434, 0.3891], ["Bi", "1a", 0.6208, 0.6672, -0.0008], ["Bi", "1a", 0.6521, 0.8225, 0.477], ["Bi", "1a", 0.701, 0.1889, 0.8816], ["Bi", "1a", 0.8025, 0.4956, 0.6784], ["Bi", "1a", 0.8578, 0.1871, 0.3398], ["Co", "1a", 0.345, 0.4348, 0.5166], ["Co", "1a", 0.5001, 0.3642, 0.2126], ["O", "1a", 0.1053, 0.9522, 0.8012], ["O", "1a", 0.1248, 0.221, 0.4245], ["O", "1a", 0.141, 0.7069, 0.9349], ["O", "1a", 0.0853, 0.604, 0.5613], ["O", "1a", 0.2385, 0.7121, 0.3091], ["O", "1a", 0.2569, 0.9856, 0.5777], ["O", "1a", 0.3549, 0.4227, 0.3047], ["O", "1a", 0.3963, 0.5978, 0.7572], ["O", "1a", 0.4477, 0.353, -0.0106], ["O", "1a", 0.5078, 0.3455, 0.5995], ["O", "1a", 0.4907, 0.7382, 0.1733], ["O", "1a", 0.501, 0.1651, 0.2135], ["O", "1a", 0.6155, 0.0754, 0.5494], ["O", "1a", 0.7181, 0.5681, 0.3886], ["O", "1a", 0.7495, 0.9651, 0.0706], ["O", "1a", 0.7821, 0.7239, 0.8169], ["O", "1a", 0.8597, 0.45, 0.9216], ["O", "1a", 0.8707, 0.9553, 0.4428], ["O", "1a", 0.8812, 0.0972, 0.8335], ["O", "1a", 0.8989, 0.3446, 0.1873]], "relaxed_in": "r²SCAN+U (U = 2.3 eV on Co)", "starting_structure": "a calculated one from the Materials Project"}, "ground_state": {"method": "r²SCAN+U", "program": "dft", "energy_above_hull_meV_per_atom": 53, "magnetic_order": "ferrimagnetic", "kind_of_order_is_decided_in_this_method": false}, "notes_on_the_results": {"notes": ["The remaining notes are on the crystal's structure and ground state.", "The crystal's relaxation moved far from the starting structure.", "The magnetic order is undecided, since the lowest states are too close to rank with confidence.", "The gap depends on the order: in r²SCAN+U and on the same k-points, another state, with opposed spins and no net moment, has a gap that is 0.08 eV wider."], "on_the_method": {"known_error": "We have no test on magnets or on bands as narrow as its electrons', whose masses depend strongly on the functional and the U, and whose real carriers often hop as small polarons."}}, "run_times": {"this_property": ["r²SCAN+U single point with band energies, 5 runs (33 atoms, 96 k-points, spin-polarised): from 3.6 min (bands at 62 k-points) to 17 min (bands at 320 k-points) on 16 vCPUs (Intel Xeon), summing to 46 min.", "BoltzTraP2, band interpolation and Boltzmann transport (33 atoms, 13 bands, 371 irreducible k-points): 7 s on 4 vCPUs (AMD EPYC).", "Together these used 12 vCPU-hours."]}}